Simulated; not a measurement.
{"formula": "La5RhTe4", "space_group": "I4/mmm", "property": "orbital make-up of the electronic states", "method": {"name": "r²SCAN+rVV10, with Löwdin's projections of the states", "program": "our DFT code", "known_error": "In our tests on 61 crystals, our DFT code and VASP agreed within 0.05 eV on a centre and 1 point on a share nine times in ten, but another choice of orbitals often changes a share by 10 to 60% of itself, and typically moves a centre by 0.1 eV, or by 0.3 for an early metal's d and 0.7 for a metal's p."}, "notes": ["Our DFT code projects the states on free atoms' orbitals, made orthogonal by Löwdin's method, and our own script averages over energy, so counts and shares are approximate.", "A shell's centre is the mean energy of the middle 80% of its filled states, over all its element's atoms, and its marks are the means around their 10% and 90% points. Its count includes its share of the bonds, so a formally empty shell has one too.", "Energies are from the Fermi level, and states are counted down to −12 eV, or −17 for La 5d, Te 5s and Te 5p. A shell may have gaps between its marks, so its centre is a mean and needn't be a level. Weight in a distant band can pull a mark far out, and the centre too.", "Densities of states are of both spins, and are converged to about 5%, except beside narrow peaks and in dips. Those at the Fermi level are averaged over about 0.1 eV, so beside a steep edge they take in its tail.", "The rest of the states lies in shells that aren't named, such as most elements' outer s, or in no orbital, as between the atoms. Most metals' empty p shells aren't projected on, so their neighbours' counts and shares take in part of that weight.", "The d shell of La is wide enough to take in part of the neighbours' states, so its weight in the filled states and at the Fermi level can be too high.", "The f shell of La is empty in the free atom, so its count is mixed in from other states, and its weight in the filled states and at the Fermi level depends much on the projection.", "These states are calculated without spin–orbit coupling, which would split Te 5p."], "structure": {"cell": {"a": 4.529, "c": 31.693}, "sites": [["La", "2a", 0, 0, 0], ["La", "4e", 0, 0, 0.2051], ["La", "4e", 0, 0, 0.416], ["Rh", "2b", 0, 0, 0.5], ["Te", "4e", 0, 0, 0.1017], ["Te", "4e", 0, 0, 0.3079]], "relaxed_in": "r²SCAN+rVV10", "starting_structure": "a calculated one from the Alexandria database"}, "values": {"filled_shells": {"La 5d": {"electrons_per_atom": 2.1, "centre_eV": -2.77, "lower_mark_eV": null, "upper_mark_eV": -0.3}, "La 4f": {"electrons_per_atom": 0.2, "centre_eV": -2.28, "lower_mark_eV": -3.9, "upper_mark_eV": -0.2}, "Rh 4d": {"electrons_per_atom": 8.3, "centre_eV": -2.59, "lower_mark_eV": -3.2, "upper_mark_eV": -1.9}, "Te 5s": {"electrons_per_atom": 1.6, "centre_eV": -12.04, "lower_mark_eV": -12.3, "upper_mark_eV": -11.8}, "Te 5p": {"electrons_per_atom": 4.4, "centre_eV": -3.78, "lower_mark_eV": -4.8, "upper_mark_eV": -2.8}}, "states_at_the_fermi_level_per_eV_per_atom": 0.56, "mean_states_per_eV_per_atom_in_ranges_from_the_fermi_level": {"−1.5 to 0 eV": 0.31, "−0.3 to 0 eV": 0.52, "0 to 0.3 eV": 0.78, "0 to 1.5 eV": 1.51}, "shares_at_the_fermi_level_percent": {"La 5d": 73, "La 4f": 9, "Rh 4d": 4, "Te 5p": 3, "the rest": 11}, "states_at_the_fermi_level_per_eV_per_atom_of_its_element": {"La 5d": 0.82, "La 4f": 0.099, "Rh 4d": 0.22, "Te 5s": 0.002, "Te 5p": 0.049}}, "ground_state": {"method": "r²SCAN+rVV10", "program": "our DFT code", "energy_above_hull_meV_per_atom": 40, "magnetic_order": "none"}, "notes_on_the_results": {"notes": ["Part of La 5d lies far down, among the s bands, which pull its lower mark down to −7.2 eV, so that isn't given as a value.", "Within 1.5 eV of the Fermi level the density of states, per eV and atom and averaged over about 0.1 eV, is highest (6.71) at the upper end of that range. Within 1.5 eV of the Fermi level it is lowest (0.032) at −1.05 eV."]}, "run_times": {"this_property": ["Our DFT code, r²SCAN+rVV10 single point with density of states (10 atoms, 8×8×8 k-mesh, 15×15×15 k-mesh for the density of states): 62 s on 16 vCPUs (AMD EPYC)."]}}